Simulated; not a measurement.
{"formula": "Zr2Zn16Al", "space_group": "R3m", "property": "plasma frequency and Fermi velocity", "method": {"name": "r²SCAN", "program": "The DFT code and BoltzTraP2 26.3.1", "known_error": "In our tests on 28 metals, its plasma frequencies missed the measured ones by 13% in the median and were mostly too high, most of all in the magnets Fe and FeSn, at 1.7 and 2.6 times the measured."}, "notes": ["BoltzTraP2 interpolated the bands from 4879 irreducible k-points. The sums over the Fermi surface are at 300 K, without spin–orbit coupling. The plasma frequency is Drude's, unscreened. All electrons are taken to have one mean free path λ, which isn't calculated. Correlations that make electrons heavier are left out."], "structure": {"cell": {"a": 8.735, "c": 12.756}, "sites": [["Zr", "3a", 0, 0, 0], ["Zr", "3a", 0, 0, 0.3299], ["Zn", "3a", 0, 0, 0.5627], ["Zn", "9b", 0.1599, 0.8401, 0.1514], ["Zn", "9b", 0.1649, 0.8351, 0.499], ["Zn", "9b", 0.1723, 0.8277, 0.8476], ["Zn", "18c", 0, 0.3048, 0.6658], ["Al", "3a", 0, 0, 0.7649]], "relaxed_in": "r²SCAN", "starting_structure": "a calculated one from the Alexandria database"}, "values": {"plasma_frequency_eV": 3.83, "rms_fermi_velocity_1e5_m_per_s": 5.99, "resistivity_times_mean_free_path_1e-16_ohm_m2": 21.2, "lowest_plasma_frequency_eV": 3.64, "highest_plasma_frequency_eV": 4.19, "resistivity_times_mean_free_path_along_best_axis_1e-16_ohm_m2": 19.1, "resistivity_times_mean_free_path_along_worst_axis_1e-16_ohm_m2": 22.5}, "ground_state": {"method": "r²SCAN", "program": "dft", "energy_above_hull_meV_per_atom": 22, "magnetic_order": "none"}, "notes_on_the_results": {"notes": ["The plasma frequency is 3.64 eV in the ab plane and 4.19 along c, with a root mean square of 3.83. On their own k-mesh, these sums have 0.23 states per eV and atom at the Fermi level.", "The resistivity times λ is 22.5 × 10⁻¹⁶ Ω m² in the ab plane and 19.1 along c, with a harmonic mean of 21.2."]}, "run_times": {"this_property": ["r²SCAN single point with band energies, 13 runs (19 atoms, 175 k-points): from 31 s (bands at 44 k-points) to 6.0 min (bands at 1,627 k-points) on 16 vCPUs, summing to 33 min.", "BoltzTraP2, band interpolation and Boltzmann transport, 5 runs (19 atoms, 4 bands): from 4 s (44 irreducible k-points) to 20 s (1,794 irreducible k-points) on 4 vCPUs (Intel Xeon), summing to 38 s.", "BoltzTraP2, band interpolation and Boltzmann transport (19 atoms, 4 bands, 4,879 irreducible k-points): 89 s on 32 vCPUs (AMD EPYC).", "Together these used 9.8 vCPU-hours."]}}